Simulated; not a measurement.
{"formula": "LaGaO3", "space_group": "Pnma", "property": "surface energy and band edges", "of": {"face": "(1 0 0)", "termination": "O, with LaGaO at 1.24 Å beneath it as cut"}, "method": {"name": "r²SCAN on a slab, with HSE06 for the band edges that are marked so", "program": "dft", "known_error": "In our tests on ten faces, ionisation energies were on average 0.4 eV off in HSE06 and 0.8 in r²SCAN, and up to 1.1 and 1.7 too low (MgO), and seven faces' affinities 0.3 and 0.4 eV off on average, and up to 0.9 and 1.2; the surface energy is untested."}, "notes": ["The band edges are the crystal's own, and leave out the face's states in the gap.", "The cut breaks 18.6 La–O (2.62 to 2.94 Å) and 9.3 Ga–O (1.98 Å) bonds per nm², for the two new faces together.", "The slab is bare and stoichiometric. A learned potential (PET-OMat) chose its cut and starting positions, from which r²SCAN relaxed it, with its middle held. A reconstruction may have been missed.", "The remaining notes are on the crystal's structure and ground state.", "The gap in r²SCAN is typically 20 to 30% too narrow, by our tests."], "caution": "Some of these results are doubtful; see the notes after them.", "values": {"surface_energy_J_per_m2": 1.35, "ionisation_energy_eV": 6.62, "electron_affinity_eV": 2.23, "ionisation_energy_hse06_eV": 7.32, "electron_affinity_hse06_eV": 1.9, "gap_at_face_eV": 3.3, "filled_surface_states_above_valence_top_eV": 0.28, "empty_surface_states_below_conduction_bottom_eV": 0.81, "tensile_surface_stress_averaged_over_directions_N_per_m": 1.5, "outer_atoms_move_out_from_slab_middle_A": {"O": -0.26}}, "structure": {"cell": {"a": 5.501, "b": 7.782, "c": 5.523}, "sites": [["La", "4c", 0.0203, 0.25, 0.4947], ["Ga", "4a", 0, 0, 0], ["O", "4c", -0.0086, 0.25, 0.9307], ["O", "8d", 0.2262, 0.5371, 0.7267]], "relaxed_in": "r²SCAN", "starting_structure": "a measured one from the Crystallography Open Database", "slab": {"atoms": 60, "thickness_A": 16.5, "surface_cell": {"a": 5.52, "b": 7.78, "gamma": 90.0}}}, "ground_state": {"method": "r²SCAN", "program": "dft", "energy_above_hull_meV_per_atom": 0, "magnetic_order": "none"}, "notes_on_the_results": {"notes": ["The surface stress isn't converged with thickness: a thinner slab gives 1.1 N/m."]}, "run_times": {"this_property": ["The learned potential PET-OMat, first guess at the structure, which DFT may not use (20 atoms): 10 s on 4 vCPUs (AMD EPYC).", "The learned potential PET-OMat, screening and relaxations of candidate slabs, 4 runs (at most 128 atoms): from 86 s (1 face) to 10 min (12 faces) on 16 vCPUs (AMD EPYC), summing to 16 min.", "r²SCAN relaxation in a fixed cell, 6 runs (cell with vacuum): from 23 s (40 atoms, 9 k-points, 7 steps) to 1.7 min (100 atoms, 6 k-points, 9 steps) on 16 vCPUs (AMD EPYC), summing to 4.3 min.", "r²SCAN single point, 7 runs: from 10 s (20 atoms, 60 k-points) to 41 s (40 atoms, 12 k-points, cell with vacuum) on 4 vCPUs (AMD EPYC), summing to 2.8 min.", "r²SCAN single point, 5 runs (cell with vacuum): from 20 s (60 atoms, 6 k-points) to 64 s (100 atoms, 12 k-points) on 16 vCPUs (AMD EPYC), summing to 2.9 min.", "r²SCAN single point with band energies, 3 runs (12 k-points, cell with vacuum): from 62 s (60 atoms, bands at 22 k-points) to 3.2 min (100 atoms, bands at 18 k-points) on 16 vCPUs (AMD EPYC), summing to 5.3 min.", "r²SCAN single point with band energies, 2 runs (20 atoms, bands at 1 k-point): 7 s (24 k-points) and 9 s (32 k-points) on 4 vCPUs (AMD EPYC).", "HSE06 single point with band energies (20 atoms, 24 k-points, bands at 4 k-points): 20 s on 16 vCPUs (AMD EPYC).", "HSE06 single point, 3 runs (6 k-points, cell with vacuum): from 8.0 min (40 atoms) to 2.6 h (60 atoms) on 16 vCPUs (AMD EPYC), summing to 2.8 h.", "Together these used 53 vCPU-hours.", "These runs were for 3 cuts of its faces together."]}}